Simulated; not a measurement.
{"formula": "Ag6ZnF8", "space_group": "R-3", "property": "dielectric response", "method": {"name": "r²SCAN perturbation theory, at 0 K", "program": "dft", "known_error": "In our tests against measurements, in r²SCAN, electronic permittivities under 5, in transition metals' compounds, were typically 10% off (4 crystals), and static ones under 20 were 4% off (85, mostly measured at room temperature)."}, "notes": ["In our tests on crystals that have gaps under 1.5 eV and no Pb or Bi, the electronic permittivity was up to 40% off.", "The indices and the reflectance, at normal incidence, hold well below the gap and above the vibrations, and the polarisability is by Clausius and Mossotti's relation. A single permittivity is a mean over directions, and the single index and the reflectance follow from the mean electronic permittivity. The principal indices are listed lowest first, and the birefringence is their spread.", "Tensors have x along a and y in the plane of a and b, and a Born tensor is that of the atom at its site's listed position, with a row for each direction of the field. An element's sites are numbered in the structure's order.", "The listed frequencies are harmonic, at Γ and transverse, with each degenerate set given once. Stability away from Γ wasn't calculated.", "The remaining notes are on the crystal's structure and ground state.", "r²SCAN puts Cu's and Ag's filled d levels too high, so such a compound's gap is typically 1 to 2 eV too narrow, and can close."], "caution": "Some of these results are doubtful; see the notes after them.", "structure": {"cell": {"a": 7.089, "c": 14.156}, "sites": [["Ag", "18f", 0.0051, 0.4203, 0.0924], ["Zn", "3a", 0, 0, 0], ["F", "6c", 0, 0, 0.3476], ["F", "18f", 0.027, 0.2453, 0.9175]], "relaxed_in": "r²SCAN", "starting_structure": "a calculated one from the Alexandria database"}, "values": {"static_permittivity": 11.7, "electronic_permittivity": 3.75, "ionic_permittivity": 7.98, "refractive_index": 1.94, "principal_refractive_indices": [1.915, 1.915, 1.981], "birefringence": 0.067, "reflectance_below_the_gap": 0.102, "electronic_polarisability_Å3_per_formula_unit": 23.5, "static_permittivity_tensor": [[11.2, 0, 0], [0, 11.2, 0], [0, 0, 12.8]], "electronic_permittivity_tensor": [[3.67, 0, 0], [0, 3.67, 0], [0, 0, 3.93]], "born_charges_e": [{"site": "Ag", "mean": 1.38, "tensor": [[1.3, 0.04, -0.11], [0.03, 1.5, -0.1], [-0.12, -0.13, 1.33]]}, {"site": "Zn", "mean": 2.39, "tensor": [[2.44, -0.06, 0], [0.06, 2.44, 0], [0, 0, 2.3]]}, {"site": "F1", "mean": -1.34, "tensor": [[-1.41, -0.05, 0], [0.05, -1.41, 0], [0, 0, -1.21]]}, {"site": "F2", "mean": -1.33, "tensor": [[-1.41, 0.06, -0.2], [0.03, -1.26, 0.15], [-0.16, 0.17, -1.31]]}], "infrared_active_frequencies_cm-1": [59, 71, 82, 87, 123, 141, 168, 169, 193, 213, 220, 248, 347, 362], "permittivity_that_each_adds": [1.31, 0.06, 1.07, 0.01, 0.76, 1.37, 0.12, 0.61, 0.08, 1.7, 0.25, 0.25, 0.17, 0.22], "other_optical_frequencies_cm-1": [46, 52, 66, 70, 104, 118, 141, 150, 197, 202, 231, 270, 287, 424], "highest_polar_longitudinal_frequency_cm-1": 392}, "ground_state": {"method": "r²SCAN", "program": "dft", "energy_above_hull_meV_per_atom": 16, "magnetic_order": "none"}, "notes_on_the_results": {"notes": ["The least direct gap is only 0.90 eV in r²SCAN, whose gaps are usually too narrow, so the electronic permittivity and the figures that grow with it may be too large. In our tests r²SCAN's ε∞ was 7% above measurement in GaAs, but 29% in Cu₂O, whose band edge has d states.", "Of the 7.98 that the ions add to the mean permittivity, 1.70 comes from the vibration at 213 cm⁻¹ (kinetic energy 85% F), 1.37 from that at 141 cm⁻¹ (79% F and 15% Ag) and 1.31 from that at 59 cm⁻¹ (90% Ag). The polar vibrations' mean frequency, weighted by what each adds and taken over inverse squares, is 103 cm⁻¹.", "The lowest optical vibration's kinetic energy is 88% Ag and 12% F, and the highest one's 100% F.", "The structure's symmetry forbids piezoelectricity."]}, "run_times": {"this_property": ["r²SCAN DFPT Γ-point phonons, permittivity and Born charges with their ground state (15 atoms, 5×5×5 k-mesh, further k-points of its own for the field's response): 95 s on 16 vCPUs (AMD EPYC)."]}}